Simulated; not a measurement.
{"formula": "InGaO3", "space_group": "R-3", "property": "surface energy and band edges", "of": {"face": "(1 0 -1 1)", "termination": "O, with Ga at 0.46 Å beneath it as cut"}, "method": {"name": "r²SCAN on a slab, with HSE06 for the band edges that are marked so", "program": "dft", "known_error": "In our tests on ten faces, ionisation energies were on average 0.4 eV off in HSE06 and 0.8 in r²SCAN, and up to 1.1 and 1.7 too low (MgO), and seven faces' affinities 0.3 and 0.4 eV off on average, and up to 0.9 and 1.2; the surface energy is untested."}, "notes": ["The band edges are the crystal's own, and leave out the face's states in the gap.", "The cut breaks 15.5 Ga–O (1.95 to 2.07 Å) and 7.7 In–O (2.27 Å) bonds per nm², for the two new faces together.", "The slab is bare and stoichiometric. A learned potential (PET-OMat) chose its cut and starting positions, from which r²SCAN relaxed it, with its middle held. A reconstruction may have been missed.", "The remaining notes are on the crystal's structure and ground state.", "The gap of an oxide of Zn, Cd, In or tetravalent Sn in r²SCAN is often half the real one."], "caution": "Some of these results are doubtful; see the notes after them.", "structure": {"cell": {"a": 5.226, "c": 14.113}, "sites": [["In", "6c", 0, 0, 0.1382], ["Ga", "6c", 0, 0, 0.3504], ["O", "18f", 0.0223, 0.3797, 0.9216]], "relaxed_in": "r²SCAN", "starting_structure": "a calculated one from the Alexandria database", "slab": {"atoms": 50, "thickness_A": 21.5, "surface_cell": {"a": 5.23, "b": 5.59, "gamma": 117.9}}}, "values": {"surface_energy_J_per_m2": 1.36, "ionisation_energy_eV": 8.19, "electron_affinity_eV": 5.76, "ionisation_energy_hse06_eV": 8.95, "electron_affinity_hse06_eV": 5.53, "gap_at_face_eV": 1.8, "filled_surface_states_above_valence_top_eV": 0.63, "tensile_surface_stress_averaged_over_directions_N_per_m": 0.4, "outer_atoms_move_out_from_slab_middle_A": {"O": 0.1}}, "ground_state": {"method": "r²SCAN", "program": "dft", "energy_above_hull_meV_per_atom": 44, "magnetic_order": "none"}, "notes_on_the_results": {"notes": ["The surface stress isn't converged with thickness: a thinner slab gives 0.1 N/m.", "The remaining notes are on the crystal's structure and ground state.", "The crystal lies 44 meV per atom above another structure of this formula, a measured one (COD 4031807) in space group P6_3/mmc."]}, "run_times": {"this_property": ["The learned potential PET-OMat, first guess at the structure, which DFT may not use (10 atoms): 12 s on 4 vCPUs (Intel Xeon).", "The learned potential PET-OMat, screening and relaxations of candidate slabs, 3 runs (at most 128 atoms): from 48 s (1 face) to 6.2 min (14 faces) on 16 vCPUs (AMD EPYC), summing to 8.0 min.", "r²SCAN relaxation in a fixed cell, 6 runs (cell with vacuum): from 13 s (30 atoms, 16 k-points, 6 steps) to 26 s (50 atoms, 12 k-points, 5 steps) on 16 vCPUs (AMD EPYC), summing to 1.9 min.", "r²SCAN single point, 7 runs: from 10 s (10 atoms, 96 k-points) to 17 s (30 atoms, 16 k-points, cell with vacuum) on 4 vCPUs (AMD EPYC), summing to 93 s.", "r²SCAN single point, 5 runs (16 k-points, cell with vacuum): from 9 s to 21 s (both of those: 50 atoms) on 16 vCPUs (AMD EPYC), summing to 70 s.", "r²SCAN single point with band energies, 3 runs (50 atoms, 16 k-points, cell with vacuum): from 17 s (bands at 14 k-points) to 41 s (bands at 38 k-points) on 16 vCPUs (AMD EPYC), summing to 92 s.", "r²SCAN single point with band energies, 2 runs (10 atoms, bands at 1 k-point): 5 s (4×4×4 k-mesh) and 6 s (98 k-points) on 4 vCPUs (AMD EPYC).", "HSE06 single point with band energies (10 atoms, 98 k-points, bands at 3 k-points): 18 s on 16 vCPUs (AMD EPYC).", "HSE06 single point, 3 runs (30 atoms, 9 k-points, cell with vacuum): 56 s to 3.0 min each on 16 vCPUs, summing to 6.6 min.", "Together these used 5.3 vCPU-hours.", "These runs were for 3 cuts of its faces together."]}}